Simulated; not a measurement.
{"series": "Al(N(CH3)2)3* + TiCl4* → Al(N(CH3)2)3Cl* + TiCl3*, on the clean faces of conductors", "what_changes": "the face", "about": "These values are gathered from the members' own records, and the series may have further members that aren't given here. A pair of members is compared in the methods that have both. The methods disagree on it if two put it in opposite orders, each by more than any stated margin, and it's otherwise too close to tell if one is within that margin. Signs are counted likewise. A percentage is null where the mean size is within the margin. Agreement between methods doesn't show that they're right.", "quantities": [{"quantity": "the reaction's energy, in eV", "methods_and_checks": ["Plane-wave PAW DFT. rev-vdW-DF2 made the structures and vibrations, from starts that learned potentials proposed, and r²SCAN+rVV10, optB88-vdW and RPBE are single points on those structures. optB88-vdW is close kin to rev-vdW-DF2, so their agreement shows little, and RPBE has no dispersion, so it binds large fragments too weakly. A star marks what is adsorbed. Each fragment is alone in its cell on a clean face, where a film that grows is crowded and rough. Energies are electronic, with no zero-point energy unless they say so. Against 9 binding energies of H, O and small molecules on Ru, Rh and Ir, derived from measurements, the mean absolute error was 0.33 eV (29% of the mean size) in rev-vdW-DF2, 0.49 (43%) in r²SCAN+rVV10, 0.33 (29%) in optB88-vdW and 0.29 (25%) in RPBE. In rev-vdW-DF2, all of them were too strong. RPBE's error is mostly that of NH₃ and two alkanes, which it binds too weakly or not at all. In rev-vdW-DF2, 7 differences between them of over 0.2 eV (0.61 on average) were 25% off, and 100% had the right sign. So rev-vdW-DF2 missed our pass mark (0.2 eV and 25%, with differences under 50% off and 85% right in sign). Trends between faces are barely tested. No measured case had a halogen, a precursor or a large ligand, or was on Mo or a compound. In all 26 whole reactions that were checked against tabulated enthalpies (of metal halides, carbonyls and RuO₄), all four methods put the way from the gaseous precursor to the film too far uphill, by a mean 1.6 to 1.9 eV a molecule (47% to 57% of the mean size). Their spread doesn't show this error, and how it's shared among the steps is unknown."], "members": [{"member": "Al₃Ti(110)", "note": "TiCl3* has a moment in r²SCAN+rVV10 that differs from rev-vdW-DF2's by over 2 μB, so that energy may include the slab's own magnetism.", "rev-vdW-DF2": 0.55, "r²SCAN+rVV10": 0.49, "optB88-vdW": 0.46, "RPBE": 0.6}, {"member": "γ-TiAl(110)", "note": "TiCl3* has a moment, but r²SCAN+rVV10 would make the whole slab a magnet. So that method ran without spin, and its energy includes rev-vdW-DF2's change with spin, of -0.01 eV. TiCl3* has a moment in RPBE that differs from rev-vdW-DF2's by over 2 μB, so that energy may include the slab's own magnetism.", "rev-vdW-DF2": 0.35, "r²SCAN+rVV10": 0.41, "optB88-vdW": 0.28, "RPBE": 0.36}], "agreement": {"margin": 0.05, "all methods but RPBE": {"on_each_member's_sign": {"agree": 2, "disagree": 0}, "on_each_pair's_order": {"agree": 1, "disagree": 0}}, "all methods": {"on_each_member's_sign": {"agree": 2, "disagree": 0}, "on_each_pair's_order": {"agree": 1, "disagree": 0}}, "r²SCAN+rVV10 against rev-vdW-DF2": {"on_each_member's_sign": {"agree": 2, "disagree": 0}, "on_each_pair's_order": {"agree": 1, "disagree": 0}, "mean_difference": 0.0, "mean_absolute_difference_as_percent_of_the_mean_size": 13.3, "mean_absolute_difference_in_changes_between_members_as_percent_of_their_mean_size": 60.0}, "optB88-vdW against rev-vdW-DF2": {"on_each_member's_sign": {"agree": 2, "disagree": 0}, "on_each_pair's_order": {"agree": 1, "disagree": 0}, "mean_difference": -0.08, "mean_absolute_difference_as_percent_of_the_mean_size": 17.8, "mean_absolute_difference_in_changes_between_members_as_percent_of_their_mean_size": 10.0}, "RPBE against rev-vdW-DF2": {"on_each_member's_sign": {"agree": 2, "disagree": 0}, "on_each_pair's_order": {"agree": 1, "disagree": 0}, "mean_difference": 0.03, "mean_absolute_difference_as_percent_of_the_mean_size": 6.7, "mean_absolute_difference_in_changes_between_members_as_percent_of_their_mean_size": 20.0}}}, {"quantity": "the barrier, as the rise from the reactants to the highest of them, the top and the products, in eV", "methods_and_checks": ["Plane-wave PAW DFT. rev-vdW-DF2 made the structures and vibrations, from starts that learned potentials proposed, and r²SCAN+rVV10, optB88-vdW and RPBE are single points on those structures. optB88-vdW is close kin to rev-vdW-DF2, so their agreement shows little, and RPBE has no dispersion, so it binds large fragments too weakly. A star marks what is adsorbed. Each fragment is alone in its cell on a clean face, where a film that grows is crowded and rough. Energies are electronic, with no zero-point energy unless they say so. Against 15 barriers of small molecules on Ru, Rh, Ir and NiAl, derived from measurements (three are those of functionals that match molecular beams, one of them RPBE), the mean absolute error was 0.41 eV (46% of the mean size) in rev-vdW-DF2, 0.50 (55%) in r²SCAN+rVV10, 0.35 (39%) in optB88-vdW and 0.16 (18%) in RPBE. On average rev-vdW-DF2 put the 7 from the gas 0.56 eV (77%) too low, the 5 splittings on the surface 0.29 eV (31%) too low and the 3 recombinations 0.28 eV (22%) too high. In rev-vdW-DF2, 29 differences between them of over 0.2 eV (0.87 on average) were 58% off, and 86% had the right sign. So rev-vdW-DF2 missed our pass mark (0.2 eV and 25%, with differences under 50% off and 85% right in sign). RPBE met it. Trends between faces are barely tested. No measured case had a halogen, a precursor or a large ligand, or was on Mo or a silicide. In all 26 whole reactions that were checked against tabulated enthalpies (of metal halides, carbonyls and RuO₄), all four methods put the way from the gaseous precursor to the film too far uphill, by a mean 1.6 to 1.9 eV a molecule (47% to 57% of the mean size). Their spread doesn't show this error, and how it's shared among the steps is unknown."], "members": [{"member": "Al₃Ti(110)", "note": "TiCl3* has a moment in r²SCAN+rVV10 that differs from rev-vdW-DF2's by over 2 μB, so that energy may include the slab's own magnetism.", "rev-vdW-DF2": 1.27, "r²SCAN+rVV10": 1.4, "optB88-vdW": 1.17, "RPBE": 1.26}, {"member": "γ-TiAl(110)", "note": "TiCl3* has a moment, but r²SCAN+rVV10 would make the whole slab a magnet. So that method ran without spin, and its energy includes rev-vdW-DF2's change with spin, of -0.01 eV. TiCl3* has a moment in RPBE that differs from rev-vdW-DF2's by over 2 μB, so that energy may include the slab's own magnetism.", "rev-vdW-DF2": 1.07, "r²SCAN+rVV10": 1.18, "optB88-vdW": 0.98, "RPBE": 1.09}], "agreement": {"margin": 0.05, "all methods but RPBE": {"on_each_member's_sign": {"agree": 2, "disagree": 0}, "on_each_pair's_order": {"agree": 1, "disagree": 0}}, "all methods": {"on_each_member's_sign": {"agree": 2, "disagree": 0}, "on_each_pair's_order": {"agree": 1, "disagree": 0}}, "r²SCAN+rVV10 against rev-vdW-DF2": {"on_each_member's_sign": {"agree": 2, "disagree": 0}, "on_each_pair's_order": {"agree": 1, "disagree": 0}, "mean_difference": 0.12, "mean_absolute_difference_as_percent_of_the_mean_size": 10.3, "mean_absolute_difference_in_changes_between_members_as_percent_of_their_mean_size": 10.0}, "optB88-vdW against rev-vdW-DF2": {"on_each_member's_sign": {"agree": 2, "disagree": 0}, "on_each_pair's_order": {"agree": 1, "disagree": 0}, "mean_difference": -0.095, "mean_absolute_difference_as_percent_of_the_mean_size": 8.1, "mean_absolute_difference_in_changes_between_members_as_percent_of_their_mean_size": 5.0}, "RPBE against rev-vdW-DF2": {"on_each_member's_sign": {"agree": 2, "disagree": 0}, "on_each_pair's_order": {"agree": 1, "disagree": 0}, "mean_difference": 0.005, "mean_absolute_difference_as_percent_of_the_mean_size": 1.3, "mean_absolute_difference_in_changes_between_members_as_percent_of_their_mean_size": 15.0}}}]}